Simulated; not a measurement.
{"formula": "Hf4In2CN", "space_group": "P-3m1", "property": "optical response and colour of a metal", "method": {"name": "r²SCAN", "program": "dft", "known_error": "In our tests on 21 metals, its reflectance near 633 nm missed the measured one by 4 percentage points in the median, but by 19 to 28 in copper, TiN and AuAl₂, and in an earlier test by 38 in VN."}, "notes": ["The spectrum is that of independent particles, without local fields or spin–orbit coupling. The free electrons' damping isn't calculated, but taken as 0.1 eV. The transitions between bands are smeared by 0.1 eV, and their lifetimes, which would smooth peaks and dips, are left out.", "A reflectance is a flat surface's at normal incidence, and the colour is that of its mirror reflection in daylight. They and ε are means over polarisations. The film is free-standing and has that mean ε, and the sunlight is AM1.5G. The sphere is far smaller than the wavelength, and a value for a range is a mean over photon energy. The dip is the lowest clear local minimum from 390 to 750 nm, and its place is only rough.", "The lowest plasmon is taken as the first energy at which ε₁ rises through zero with an ε₂ under 2, or under 5 if that zero is sharp. The strongest peak of energy loss can lie far higher. Over 8 eV ε₁ often grazes zero, so the plasmon can be many eV wide, and another zero could have counted. Its energy hasn't been tested against measurement."], "structure": {"cell": {"a": 3.281, "c": 14.72}, "sites": [["Hf", "2d", "1/3", "2/3", 0.0836], ["Hf", "2d", "1/3", "2/3", 0.4172], ["In", "2d", "1/3", "2/3", 0.7485], ["C", "1a", 0, 0, 0], ["N", "1b", 0, 0, 0.5]], "relaxed_in": "r²SCAN", "starting_structure": "a calculated one from the Open Quantum Materials Database"}, "values": {"unscreened_plasma_energy_of_free_electrons_eV": 3.61, "least_unscreened_plasma_energy_over_polarisations_eV": 2.68, "polarisation_of_plasmon_and_onset": "across c", "lowest_plasmon_eV": 14.73, "interband_onset_eV": null, "reflectance_percent": {"450 nm": 52, "550 nm": 50, "633 nm": 50, "650 nm": 51}, "permittivity_at_633_nm": {"ε1": 3.8, "ε2": 19}, "dip_in_reflectance": {"wavelength_nm": 580, "reflectance_percent": 50}, "interband_ε2": {"0.5 eV": 28, "0.75 eV": 25, "1 eV": 30, "1.25 eV": 24, "1.5 eV": 22, "2 eV": 19, "3 eV": 13, "5 eV": 8.5}, "colour_CIELAB": {"L*": 77, "a*": -1, "b*": -1, "C*": 2}, "sunlight_absorbed_by_an_opaque_piece_percent": 47, "daylight_through_a_10_nm_film_percent": 23, "width_of_hyperbolic_range_eV": 0.0, "absorption_of_a_small_sphere_in_water_um2_per_um3": {"400 to 700 nm": 14, "700 to 1350 nm": 5.1}, "mean_interband_ε2_from_800_to_2500_nm": 25}, "ground_state": {"method": "r²SCAN", "program": "dft", "energy_above_hull_meV_per_atom": 3, "magnetic_order": "none"}, "notes_on_the_results": {"notes": ["The free electrons' plasma energy is 3.61 eV (4.0 across c and 2.7 along c). The plasmon is given for light polarised across c, where the crystal conducts best. That polarisation's ε₁ first rises through zero at 0.71 eV, but with an ε₂ of 24 that is too damped to count as a plasmon. The lowest zero that is sharp, or has little loss, is the plasmon at 14.73 eV.", "Up to 8 eV, the mean ε₂ of the transitions between bands has a local peak of 31 at 1.0 eV. For light polarised across c, the ε₂ of the transitions between bands is already over 1 at 0.3 eV, the lowest energy that is looked at, so no onset is given. A clear window, in which it stays under 1 just above the plasmon, is looked for only where the plasmon lies under 5 eV.", "At 633 nm, depending on the polarisation, it reflects 53% across c and 44% along c, a contrast of 9 points.", "The absorption of a small sphere of it in water has no strong, clear peak between 0.5 and 5 eV, but rises to 54 μm² per μm³ by 5 eV. The sphere's plasmon needs ε₁ near −3.5 and a small ε₂.", "From 2.44 eV to 4.06 eV, ε₁ is negative for one polarisation and positive for another, and that is the widest of several such stretches. But to count as hyperbolic it has to be larger in size than ε₂ in both, and no such range is 0.05 eV wide. Within that stretch it comes nearest at 3.40 eV, where ε is −1.3 + 11i across c and 1.7 + 11i along c."]}, "run_times": {"this_property": ["r²SCAN single point with independent-particle optics (8 atoms, 441 k-points, 133 bands, k·p interpolation between the k-points): 80 s on 4 vCPUs (AMD EPYC)."]}}